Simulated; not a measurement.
{"formula": "CsLu7S11", "space_group": "Cmce", "property": "the band gap in LAK, TASK, mTASK or HLE17, semilocal stand-ins for a hybrid", "method": {"name": "a meta-GGA made for gaps, starting from the crystal as relaxed in r²SCAN+rVV10", "program": "VASP 6.6.1", "settings": {"functional": "mTASK"}, "run_in": "mTASK", "in_general": "Each meta-GGA is self-consistent on the ground state's structure and magnetic order, without spin–orbit coupling. Against measured gaps, our mean signed errors for s–p semiconductors and for insulators over 4.5 eV were: TASK +0.1 and −0.5 eV, mTASK +0.4 and +0.5, LAK −0.2 and −2.4, HLE17 −0.3 and −1.7, and r²SCAN −0.6 and −2.5. All were low for oxides with empty d shells, and TASK averaged −0.7 in oxides and fluorides. VASP gives the levels, and our own scripts find the band edges. Any check in GPAW calls Libxc through a wrapper of our own for LAK and HLE17, and makes some of its PAW files afresh."}, "structure": {"cell": {"a": 15.157, "b": 13.294, "c": 18.701}, "sites": [["Cs", "8f", 0, 0.0884, 0.0921], ["Lu", "8c", 0.25, 0.25, 0], ["Lu", "8d", 0.3764, 0, 0], ["Lu", "8f", 0, 0.0964, 0.6755], ["Lu", "16g", 0.127, 0.1742, 0.3269], ["Lu", "16g", 0.2434, 0.0797, 0.8409], ["S", "8e", 0.25, 0.2628, 0.25], ["S", "8f", 0, 0.0742, 0.4097], ["S", "8f", 0, 0.2377, 0.2464], ["S", "16g", 0.1263, 0.1612, 0.5824], ["S", "16g", 0.1277, 0.1727, 0.9166], ["S", "16g", 0.1294, 0.002, 0.7453], ["S", "16g", 0.2447, 0.0861, 0.4175]], "relaxed_in": "r²SCAN+rVV10", "starting_structure": "a measured one from the Crystallography Open Database"}, "values": {"band_gap_in_mTASK_in_eV": 3.25, "excess_of_the_least_direct_gap_over_the_band_gap_in_mTASK_in_eV": 0.1}, "notes_on_the_results": {"notes": ["Band gap in mTASK, by VASP, on the structure that r²SCAN+rVV10 gave: 3.25 eV, indirect, from Γ to the zone-boundary point k = (1, 0, 0). The least direct gap is 3.35 eV, at the zone-boundary point k = (1, 0, 0). Here k is in the reciprocal axes of the conventional cell.", "Band gap in r²SCAN+rVV10 itself, by our DFT code in the ground state: 2.16 eV, indirect, from Γ to the zone-boundary point k = (1, 0, 0)."]}, "run_times": {"this_calculation": ["VASP, mTASK ground state and band-edge search (76 atoms, 8 k-points): 2.4 h on 60 vCPUs (Intel Xeon)."]}}